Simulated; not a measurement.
{"formula": "Cs2CdGe3Se8", "space_group": "P2_12_12_1", "property": "formation and cohesive energy", "units": {"formation energy": "eV per atom", "cohesive energy": "eV per atom"}, "notes": ["The measured volume is a single paper's, mostly at room temperature, and other papers' can differ from it by 1 or 2%.", "These energies are for 0 K, without zero-point motion, and without spin–orbit coupling unless their method names it.", "The starting structure is a measured one from the Crystallography Open Database, with 56 atoms in the primitive cell.", "A method without structure_from relaxed the crystal itself. Its time sums all of its runs on this crystal, with any search of magnetic orders. A method with structure_from starts from that ground state, whose runs its time leaves out, and so does one with relaxed_again_from, which then relaxes the crystal by its own method. Runs on elements and free atoms, which many crystals share, are mostly left out too. Machines differ, so like runs' times can differ severalfold. K-points are counted before symmetry."], "caution": "Some of these results are doubtful; see the notes after them.", "calculated": {"the local density approximation": [{"method": "LDA", "program": "our DFT code", "notes": ["Its PAW files were made for PBE, and in tests two programs' LDA formation energies typically differed by 0.01 eV per atom, and by 0.02 in oxides."], "values": {"formation energy": -0.607}, "volume_above_measured_percent": -8.3, "vCPU_hours": 1.6, "longest_run": "Our DFT code, LDA single point with band energies (56 atoms, 8 k-points, bands at 28 k-points): 95 s on 16 vCPUs (AMD EPYC)"}], "GGAs": [{"method": "AM05", "program": "VASP 6.6.1", "values": {"formation energy": -0.637}, "volume_above_measured_percent": 10.5}, {"method": "BLYP", "program": "our DFT code", "caution": "Some of these results are doubtful; see the notes after them.", "values": {"formation energy": -0.663}, "volume_above_measured_percent": 28.6, "vCPU_hours": 2.9, "longest_run": "Our DFT code, BLYP single point with band energies (56 atoms, 6 k-points, bands at 68 k-points): 4.0 min on 16 vCPUs (AMD EPYC)"}, {"method": "PBE", "program": "VASP 6.6.1", "values": {"formation energy": -0.649}, "volume_above_measured_percent": 13.8}, {"method": "PBE", "program": "our DFT code", "values": {"formation energy": -0.651}, "volume_above_measured_percent": 13.7, "vCPU_hours": 2.0, "longest_run": "Our DFT code, PBE relaxation (56 atoms, 6 k-points, 9 steps): 1.9 min on 16 vCPUs (Intel Xeon)"}, {"method": "PBEsol", "program": "our DFT code", "values": {"formation energy": -0.617}, "volume_above_measured_percent": -0.7, "vCPU_hours": 1.8, "longest_run": "Our DFT code, PBEsol single point with band energies (56 atoms, 8 k-points, bands at 28 k-points): 2.1 min on 16 vCPUs (Intel Xeon)"}, {"method": "PBEsol", "program": "VASP 6.6.1", "values": {"formation energy": -0.614}, "volume_above_measured_percent": -0.6}, {"method": "revPBE", "program": "our DFT code", "caution": "Some of these results are doubtful; see the notes after them.", "values": {"formation energy": -0.644}, "volume_above_measured_percent": 27.7, "vCPU_hours": 3.4, "longest_run": "Our DFT code, revPBE relaxation (56 atoms, 24 k-points, 2 steps): 4.4 min on 16 vCPUs (Intel Xeon)"}, {"method": "RPBE", "program": "our DFT code", "caution": "Some of these results are doubtful; see the notes after them.", "values": {"formation energy": -0.644}, "volume_above_measured_percent": 29.7, "vCPU_hours": 2.7, "longest_run": "Our DFT code, RPBE single point with band energies (56 atoms, 4 k-points, bands at 68 k-points): 3.3 min on 16 vCPUs (AMD EPYC)"}], "GGAs with dispersion forces": [{"method": "BEEF-vdW", "program": "VASP 6.6.1", "values": {"formation energy": -0.665}, "volume_above_measured_percent": 14.4}, {"method": "optB86b-vdW", "program": "VASP 6.6.1", "values": {"formation energy": -0.634}, "volume_above_measured_percent": -0.7}, {"method": "optB88-vdW", "program": "VASP 6.6.1", "values": {"formation energy": -0.648}, "volume_above_measured_percent": 1.2}, {"method": "PBE+D3", "program": "our DFT code", "values": {"formation energy": -0.622}, "volume_above_measured_percent": -1.0, "vCPU_hours": 2.0, "longest_run": "Our DFT code, PBE+D3 single point (56 atoms, 45 k-points): 2.8 min on 16 vCPUs (Intel Xeon)"}, {"method": "rev-vdW-DF2", "program": "VASP 6.6.1", "values": {"formation energy": -0.622}, "volume_above_measured_percent": -0.1}, {"method": "revPBE+D3", "program": "our DFT code", "values": {"formation energy": -0.601}, "volume_above_measured_percent": -2.6, "vCPU_hours": 2.2, "longest_run": "Our DFT code, revPBE+D3 single point (56 atoms, 6 k-points, spin-polarised): 2.5 min on 16 vCPUs (Intel Xeon)"}, {"method": "rVV10", "program": "VASP 6.6.1", "values": {"formation energy": -0.612}, "volume_above_measured_percent": 1.8}, {"method": "vdW-DF-cx", "program": "VASP 6.6.1", "values": {"formation energy": -0.623}, "volume_above_measured_percent": -2.3}, {"method": "vdW-DF2", "program": "VASP 6.6.1", "values": {"formation energy": -0.636}, "volume_above_measured_percent": 13.2}, {"method": "vdW-DF3-opt2", "program": "VASP 6.6.1", "values": {"formation energy": -0.617}, "volume_above_measured_percent": -1.5}], "meta-GGAs": [{"method": "LAK", "program": "VASP 6.6.1", "values": {"formation energy": -0.75}, "volume_above_measured_percent": 8.4}, {"method": "MS2", "program": "VASP 6.6.1", "values": {"formation energy": -0.691}, "volume_above_measured_percent": 6.6}, {"method": "r²SCAN", "program": "our DFT code", "values": {"formation energy": -0.758, "cohesive energy": 3.21}, "volume_above_measured_percent": 6.2, "vCPU_hours": 2.9, "longest_run": "Our DFT code, r²SCAN single point with band energies (56 atoms, 6 k-points, bands at 8 k-points): 3.6 min on 16 vCPUs (Intel Xeon)"}, {"method": "r²SCAN", "program": "VASP 6.6.1", "values": {"formation energy": -0.756, "cohesive energy": 3.21}, "volume_above_measured_percent": 6.1}, {"method": "r²SCAN", "program": "ABINIT 10.8.3", "values": {"formation energy": -0.752}, "volume_above_measured_percent": 6.5}, {"method": "r²SCAN+D3", "program": "our DFT code", "values": {"formation energy": -0.749}, "volume_above_measured_percent": 0.6, "vCPU_hours": 3.2, "longest_run": "Our DFT code, r²SCAN+D3 single point (56 atoms, 6 k-points, spin-polarised): 2.9 min on 16 vCPUs (Intel Xeon)"}, {"method": "r²SCAN+D4", "program": "our DFT code", "values": {"formation energy": -0.741}, "volume_above_measured_percent": 2.1, "vCPU_hours": 3.9, "longest_run": "Our DFT code, r²SCAN+D4 single point with band energies (56 atoms, 6 k-points, bands at 19 k-points): 5.0 min on 16 vCPUs (Intel Xeon)"}, {"method": "r²SCAN+rVV10", "program": "our DFT code", "values": {"formation energy": -0.748, "cohesive energy": 3.37}, "volume_above_measured_percent": -0.4, "vCPU_hours": 1.8, "longest_run": "Our DFT code, r²SCAN+rVV10 single point with band energies (56 atoms, 8 k-points, bands at 14 k-points): 1.9 min on 16 vCPUs (AMD EPYC)"}, {"method": "r²SCAN-L", "program": "VASP 6.6.1", "notes": ["In our tests this functional took one or more elements, which it isn't run on, to energies that seem too low by over 0.1 eV per atom. A compound could do the same."], "values": {"formation energy": -0.72}, "volume_above_measured_percent": 6.2}, {"method": "SCAN", "program": "VASP 6.6.1", "values": {"formation energy": -0.718}, "volume_above_measured_percent": 4.4}], "hybrid functionals": [{"method": "B3LYP", "program": "our DFT code", "caution": "Some of these results are doubtful; see the notes after them.", "values": {"formation energy": -0.749}, "volume_above_measured_percent": 23.3, "vCPU_hours": 7.0, "longest_run": "Our DFT code, r²SCAN single point with band energies (56 atoms, 6 k-points, bands at 68 k-points): 5.9 min on 16 vCPUs (AMD EPYC)"}, {"method": "HSE06", "program": "our DFT code", "values": {"formation energy": -0.737}, "volume_above_measured_percent": 11.4, "vCPU_hours": 8.9, "longest_run": "Our DFT code, HSE06 single point with band energies (56 atoms, 4 k-points, bands at 3 k-points): 6.1 min on 32 vCPUs (AMD EPYC)"}, {"method": "HSE06+D3", "program": "our DFT code", "values": {"formation energy": -0.738}, "volume_above_measured_percent": -4.9, "vCPU_hours": 8.1, "longest_run": "Our DFT code, r²SCAN+rVV10 relaxation (56 atoms, 45 k-points, 7 steps): 6.1 min on 16 vCPUs (AMD EPYC)"}, {"method": "HSEsol", "program": "our DFT code", "values": {"formation energy": -0.727}, "volume_above_measured_percent": 2.0, "vCPU_hours": 346, "longest_run": "Our DFT code, HSEsol single point with band energies, unfinished (56 atoms, 4 k-points, bands at 3 k-points): 10 h on 32 vCPUs (AMD EPYC)"}, {"method": "PBE0", "program": "our DFT code", "values": {"formation energy": -0.747}, "volume_above_measured_percent": 11.1, "vCPU_hours": 8.8, "longest_run": "Our DFT code, PBE0 single point with band energies (56 atoms, 4 k-points, bands at 3 k-points): 4.3 min on 32 vCPUs (AMD EPYC)"}, {"method": "r²SCAN0", "program": "our DFT code", "values": {"formation energy": -0.812}, "volume_above_measured_percent": 5.9, "vCPU_hours": 12, "longest_run": "Our DFT code, r²SCAN0 relaxation (56 atoms, 2 k-points, 8 steps): 8.1 min on 32 vCPUs (AMD EPYC)"}, {"method": "r²SCANh", "program": "our DFT code", "values": {"formation energy": -0.782}, "volume_above_measured_percent": 6.0, "vCPU_hours": 12, "longest_run": "Our DFT code, r²SCANh single point with band energies (56 atoms, 4 k-points, bands at 3 k-points): 10 min on 32 vCPUs (Intel Xeon)"}]}, "without_a_value": [{"methods": ["HSE06 in VASP"], "why": "It gave no result. The cell is over our size limit for HSE06 in VASP, which counts its volume, electrons and k-points."}, {"methods": ["revTPSS in VASP"], "why": "It gave no result. It was stopped before it finished."}, {"methods": ["OFR2 in VASP"], "why": "Our set-up doesn't run it."}], "notes_on_the_results": {"notes_on_several_methods": [{"methods": ["BLYP", "revPBE", "RPBE", "B3LYP"], "note": "Its relaxation moved far from the starting structure, so its bonding may differ from the real crystal's."}]}}